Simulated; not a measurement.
{"formula": "ZnBe3Te4", "space_group": "P-43m", "property": "self-trapping of a carrier as a small polaron", "of": {"carrier": "hole"}, "method": {"name": "r²SCAN supercell at one k-point, searched from several distortions in PBEsol, with the carrier's self-interaction avoided by taking its energy from an orbital of the distorted, neutral cell and its forces from a run with a twentieth of it", "program": "VASP 6.6.1, with our DFT code for the permittivities", "known_error": "In 34 cases in oxides and halides, of which only three were free holes, it agreed with measurement on whether a carrier traps itself."}, "notes": ["A starting distortion around a single atom was calculated for Te, and for no other element.", "The values leave out spin–orbit coupling.", "The remaining notes are on the crystal's structure and ground state.", "The gap in r²SCAN is typically 20 to 30% too narrow, by our tests.", "With spin–orbit coupling a gap in r²SCAN is usually too narrow, so it needn't be nearer the real one than the gap without."], "structure": {"cell": {"a": 5.777}, "sites": [["Zn", "1a", 0, 0, 0], ["Be", "3c", 0, 0.5, 0.5], ["Te", "4e", 0.2595, 0.2595, 0.2595]], "relaxed_in": "r²SCAN", "starting_structure": "a calculated one, made by putting other elements into a structure from the Materials Project or the Crystallography Open Database and relaxing it with the learned potential PET-OMat"}, "values": {"trapping_energy_eV": 0.0}, "ground_state": {"method": "r²SCAN", "program": "our DFT code", "energy_above_hull_meV_per_atom": 17, "magnetic_order": "none"}, "notes_on_the_results": {"notes": ["The supercell has 48 atoms, and its images lie 10.0 Å apart. In that cell, at one mean-value k-point, away from Γ, VASP relaxed three starting distortions with PBEsol, in which none bound the hole, and then the likeliest of them with r²SCAN. In r²SCAN, at that k-point, the undistorted cell's highest filled orbital is 80% on Te, 11% on Be and 9% on Zn, counting only what lies within spheres about the atoms.", "No self-trapped hole was found. From the likeliest starting structure it spread too far to count as localised in both functionals, even when the forces that it exerts on the atoms were artificially increased. So the trapping energy is given as 0. A large polaron, wider than the cell, isn't ruled out."]}, "run_times": {"this_property": ["Our DFT code, r²SCAN single point (8 atoms, 54 k-points): 6 s on 4 vCPUs (AMD EPYC).", "Our DFT code, r²SCAN DFPT Γ-point phonons, permittivity and Born charges with their ground state (8 atoms, 5×5×5 k-mesh, further k-points of its own for the field's response): 18 s on 16 vCPUs (AMD EPYC)."]}}